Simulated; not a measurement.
{"formula": "Ti2VGa3", "space_group": "Immm", "property": "relaxed structure and formation energy", "method": {"name": "r²SCAN", "program": "dft", "known_error": "On magnetic metals in our tests, it missed measured formation enthalpies by 0.08 eV per atom and volumes by 2% on average. Its competing phases and elements may have used any of our builds. Put on one zero, their energies agreed within 0.13 meV per atom in nine of ten, but about one magnetic run in fifty ended in another state."}, "notes": ["A learned potential took the relaxation's first steps, and DFT finished it. No distortion of lower symmetry was looked for, except any that an order of spins or orbitals brings, so the crystal may be unstable against one.", "The hull is built from a list of measured and predicted phases of these elements, in the same method. Most of those were relaxed by a learned potential and then loosely by DFT, which in a few left the potential's cell as it was.", "In our tests the cohesive energies of 22 transition metals missed by 0.4 eV per atom on average, and a compound carries its elements' errors in proportion.", "The states at the Fermi level are averaged over about 0.1 eV.", "A label such as Ga1 counts that element's sites, in the structure's order.", "The formation energy is relative to ω-Ti (lower in r²SCAN than its usual form), bcc V and α-Ga.", "Our list of phases has no other structure of this formula, so none was compared."], "caution": "Some of these results are doubtful; see the notes after them.", "structure": {"cell": {"a": 3.605, "b": 3.874, "c": 13.465}, "sites": [["Ti", "4i", 0, 0, 0.1621], ["V", "2b", 0, 0.5, 0.5], ["Ga", "2d", 0.5, 0, 0.5], ["Ga", "4i", 0, 0, 0.3588]], "relaxed_in": "r²SCAN", "before_relaxation": {"source": "a calculated one from the Alexandria database", "space_group": "Immm", "cell": {"a": 3.593, "b": 3.915, "c": 13.541}, "sites": [["Ti", "4i", 0, 0, 0.1612], ["V", "2b", 0, 0.5, 0.5], ["Ga", "2d", 0.5, 0, 0.5], ["Ga", "4i", 0, 0, 0.358]]}}, "values": {"formation_energy_eV_per_atom": -0.4, "energy_above_hull_meV_per_atom": 60, "cohesive_energy_eV_per_atom": 4.16, "band_gap_eV": 0.0, "states_at_fermi_level_per_eV_per_atom": 0.5, "unenhanced_sommerfeld_coefficient_mJ_per_K2_per_mol_of_atoms": 1.17, "density_g_per_cm3": 6.28, "volume_Å3_per_atom": 15.67, "magnetic_order": "antiferromagnetic", "kind_of_order_is_decided_in_this_method": true, "net_moment_μB_per_formula_unit": 0.0, "dimensions_of_bonding": 3, "is_polar": false, "nearest_neighbours_Å": {"Ga–Ga": 2.62, "Ti–Ga": 2.65, "V–Ga": 2.65}, "neighbours": {"Ti": "7 Ga (1 at 2.65, 4 at 2.66 and 2 at 2.92 Å) and 2 V at 2.83 Å", "V": "8 Ga (4 at 2.65 and 4 at 2.71 Å) and 4 Ti at 2.83 Å [cuboctahedron]", "Ga1": "4 Ga at 2.62 Å, 4 V at 2.65 Å and 4 Ti at 2.92 Å [cuboctahedron]", "Ga2": "2 Ga at 2.62 Å, 5 Ti (1 at 2.65 and 4 at 2.66 Å) and 2 V at 2.71 Å"}, "shortest_distances_of_other_pairs_Å": {"Ti–Ti": 3.55, "V–V": 3.61}, "lowest_mixture_of_other_formulas": [{"formula": "Ti2Ga3", "space_group": "P4/m", "share_of_atoms": 0.556, "formation_energy_eV_per_atom": -0.507, "structure_is_from": "the Materials Project"}, {"formula": "TiGa", "space_group": "P4/mmm", "share_of_atoms": 0.222, "formation_energy_eV_per_atom": -0.527, "structure_is_from": "the Materials Project"}, {"formula": "V3Ga", "space_group": "Fm-3m", "share_of_atoms": 0.222, "formation_energy_eV_per_atom": -0.278, "structure_is_from": "our own calculations"}], "energy_above_that_mixture_meV_per_atom": 60}, "notes_on_the_results": {"notes": ["Only some starts reach its moments, and DFT often gives such a metal moments that the real one lacks, so this one's may not be real."]}, "run_times": {"relaxation_and_ground_state": ["The learned potential PET-OMat, first guess at the structure, which DFT may not use (6 atoms): 13 s on 4 vCPUs (AMD EPYC).", "r²SCAN single point, 9 runs (6 atoms): from 7 s (576 k-points, light settings) to 18 s (480 k-points, spin-polarised, light settings) on 4 vCPUs, summing to 1.7 min.", "r²SCAN single point, 5 runs (12 atoms, spin-polarised): from 12 s (256 k-points, light settings) to 18 s (525 k-points) on 16 vCPUs (AMD EPYC), summing to 73 s.", "r²SCAN relaxation, 2 runs (6 atoms, 392 k-points, 6 steps): 13 to 17 s each on 4 vCPUs (AMD EPYC).", "r²SCAN relaxation, 4 runs: from 11 s (6 atoms, 1,125 k-points, 4 steps) to 27 s (12 atoms, 225 k-points, spin-polarised, 5 steps) on 16 vCPUs, summing to 83 s.", "r²SCAN single point with band energies (12 atoms, 525 k-points, bands at 320 k-points, spin-polarised): 35 s on 16 vCPUs (AMD EPYC).", "Together these used 61 vCPU-minutes."]}}